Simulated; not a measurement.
{"formula": "RbAg2SbS4", "space_group": "P3_221", "property": "the gap's shift by zero-point motion and by warming, and its slope", "method": {"name": "the gap with temperature, starting from the crystal as relaxed in r²SCAN+rVV10", "program": "VASP 6.6.1; our DFT code; the learned potential PET-OMAD; the learned potential PET-MAD", "settings": {"functional": "r2SCAN"}, "run_in": "r²SCAN", "by_quantity": ["band gap: r²SCAN+rVV10's gap plus its shift to 300 K, by r²SCAN's harmonic phonons, and in part a learned potential's expansion of a structure that it relaxed and DFT didn't", "slope of the gap with temperature, zero-point shift of the gap: r²SCAN's harmonic phonons, and in part a learned potential's expansion of a structure that it relaxed and DFT didn't"], "in_general": "Second-order perturbation theory (Allen, Heine and Cardona, non-adiabatic) shifts the ground state's band edges by PBEsol's or r²SCAN's harmonic phonons, corrected for long polar waves. Thermal expansion comes from a learned potential, which relaxes the crystal itself, and its effect from the ground state's method. Anharmonicity, spin–orbit coupling and excitons are omitted. PBE's zero-point shifts mostly lie within 25% of measured ones (Miglio and others, 2020), and slopes are usually too gentle. A run that names no functional takes r²SCAN where the tool allows that for the crystal, and otherwise PBEsol. In our tests on 15 crystals, r²SCAN's zero-point shifts were 40% over measured ones at the median. PBEsol's shifts are ABINIT's or Quantum ESPRESSO 7.5's, with our own pseudopotentials. r²SCAN's are VASP's, from displaced supercells. Our scripts join the sums and work out α, the expansion, supercells' force constants and, outside ABINIT, the longest waves."}, "caution": "Some of these results are doubtful; see the notes after them.", "structure": {"cell": {"a": 6.617, "c": 16.616}, "sites": [["Rb", "3a", 0.4462, 0, "2/3"], ["Ag", "6c", 0.0952, 0.3912, 0.5719], ["Sb", "3b", 0.2795, 0, "1/6"], ["S", "6c", 0.0189, 0.4969, 0.948], ["S", "6c", 0.0948, 0.7605, 0.5071]], "relaxed_in": "r²SCAN+rVV10", "starting_structure": "a measured one from the Crystallography Open Database"}, "values": {"zero-point_shift_of_the_gap_with_r²SCAN's_phonons_in_meV": -95, "shift_of_the_gap_at_300_K_from_the_static_crystal's_with_r²SCAN's_phonons_in_meV": -154, "change_of_the_gap_with_temperature_near_300_K_with_r²SCAN's_phonons_in_meV/K": -0.335, "change_of_the_gap_with_temperature_near_300_K_at_a_fixed_lattice_with_r²SCAN's_phonons_in_meV/K": -0.311, "zero-point_shift_of_the_gap_at_a_fixed_lattice_with_r²SCAN's_phonons_in_meV": -90, "shift_of_the_gap_at_300_K_at_a_fixed_lattice_with_r²SCAN's_phonons_in_meV": -145, "band_gap_at_300_K_with_r²SCAN's_phonons_in_eV": 0.87, "Fröhlich_coupling_α_of_the_more_strongly_coupled_carrier_with_r²SCAN's_phonons": 1.2}, "notes_on_the_results": {"notes": ["The gap with temperature, by the non-adiabatic theory of Allen, Heine and Cardona in VASP, with r²SCAN's electrons and harmonic phonons in the ground state's own cell. Between the ground state's band edges this calculation has a gap of 1.04 eV.", "At a fixed lattice, zero-point motion moves the valence edge (at A) by +35 meV and the conduction edge (at Γ) by −55, and so the gap by −90. At 300 K these are +38, −106 and −145 meV.", "For comparison, the long-range field of polar phonons alone would bind a hole by 24 meV (α = 1.2, with ⟨√m⟩² = 0.53 electron masses), and an electron by 16 meV (α = 0.79, with ⟨√m⟩² = 0.22 electron masses). That is Fröhlich's αħω, with ε∞ = 5.9, ε₀ = 9.1 and a mean polar phonon of 20 meV. The Born charges and ε∞ are by perturbation theory in our DFT code, with r²SCAN.", "The phonons' mean energy is 20 meV. The atoms' root mean square displacements along one axis at 0 and 300 K are, in pm: S 5.9 and 14.1; Rb 5.4 and 15.0; Ag 5.8 and 20.2; Sb 4.0 and 11.6.", "The thermal expansion is by the quasi-harmonic approximation to first order, in the learned potential PET-OMAD, on a structure that the potential relaxed and DFT didn't. Put on the ground state's own cell, it changes the volume by +0.56% at 0 K and +1.24% at 300 K, by which temperature it has changed a by +0.18% and c by +0.88%. In r²SCAN+rVV10 that moves the gap by −5 and −9 meV, with a slope of −0.025 meV/K near 300 K. A second learned potential, PET-MAD, gives its own expansion, likewise of a structure that it relaxed, by which the gap in r²SCAN+rVV10 moves by −3 and −7 meV, with a slope of −0.018 meV/K. Such potentials' expansions are typically 10 to 20% off measurement, and they often err on which axis expands more.", "In all, the gap lies −95 meV from the static crystal's at 0 K, and −154 meV at 300 K. Near 300 K it changes by −0.335 meV/K: −0.311 by vibrations and −0.025 by expansion. With r²SCAN+rVV10's static gap of 1.03 eV, that leaves 0.87 eV at 300 K.", "The phonons were calculated in one supercell, of 72 atoms and with one wave vector for its electrons, and interpolated to a mesh of 12×12×6, with a correction for longer polar waves. Halving that mesh moves the shifts at 0 and 300 K by 22 and 4 meV, and the slope by 0.08 meV/K, so they are rough. The sum's broadening, of 20 meV, makes the polar phonons' part of the slope a tenth or two too steep. The interpolation has the atoms' dipoles but not their quadrupoles, which overstates the piezoelectric coupling to sound, and can steepen the gap's fall by a few hundredths of a meV/K. The valence edge's shift was taken 0.06 Å⁻¹ from it, at the nearest point that the sums' meshes hold, which makes it less sure. Ag moves so far that anharmonicity, which is left out, probably matters at 300 K. Spin–orbit coupling is left out, which with Sb can change an edge and its shift."], "on_the_method": {"caveats": ["The phonons were calculated in one supercell, of 72 atoms and with one wave vector for its electrons, and interpolated to a mesh of 12×12×6, with a correction for longer polar waves. Halving that mesh moves the shifts at 0 and 300 K by 22 and 4 meV, and the slope by 0.08 meV/K, so they are rough.", "Ag moves so far that anharmonicity, which is left out, probably matters at 300 K.", "A second learned potential, PET-MAD, gives its own expansion, likewise of a structure that it relaxed, by which the gap in r²SCAN+rVV10 moves by −3 and −7 meV, with a slope of −0.018 meV/K. Such potentials' expansions are typically 10 to 20% off measurement, and they often err on which axis expands more."]}}, "run_times": {"this_calculation": ["Our DFT code, r²SCAN single point (24 atoms, 50 k-points): 35 s on 4 vCPUs (AMD EPYC).", "Our DFT code, r²SCAN DFPT permittivity and Born charges with their ground state (24 atoms, 50 k-points, further k-points of its own for the field's response): 78 s on 16 vCPUs (AMD EPYC).", "The learned potential PET-OMAD, relaxation, and quasi-harmonic phonons in supercells (24-atom unit cell): 4.2 min on 4 vCPUs (AMD EPYC).", "Our DFT code, r²SCAN+rVV10 single point, 7 runs (24 atoms, 72 k-points): 10 to 30 s each on 16 vCPUs, summing to 2.0 min.", "Our DFT code, r²SCAN+rVV10 single point with band energies, 8 runs (24 atoms, 36 k-points): from 11 s (bands at 14 k-points) to 33 s (bands at 7 k-points) on 16 vCPUs, summing to 2.7 min.", "The learned potential PET-MAD, relaxation, and quasi-harmonic phonons in supercells (24-atom unit cell): 5.0 min on 4 vCPUs (AMD EPYC)."]}}